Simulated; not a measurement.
{"formula": "LiSrCoF6", "space_group": "P2_1/c", "property": "phonon spectrum", "method": {"name": "harmonic phonons by finite displacements in r²SCAN+U", "program": "The DFT code for the forces and phonopy 4.13 for the interpolation, with our own scripts for the force constants and sums", "known_error": "In our tests of r²SCAN on magnetic insulators, mostly with a U, the highest optical frequency at Γ, without any longitudinal shift, was typically 1% from the measured one and at worst 35% (17 crystals), and the entropy, which lacks the spins' part, up to 22% too low (4)."}, "notes": ["The force constants are from frozen waves at 8 distinct wavevectors, on a superlattice that is at least 10 Å across.", "The LO–TO splitting is from Born charges and ε∞ found by perturbation theory with PBEsol+U, on the crystal as relaxed in PBEsol+U, with a U of 3.32 eV on Co, so the longitudinal modes and the highest frequency are less sure than the rest.", "The optical frequencies at Γ are without the shift of the longitudinal modes.", "The sums over the modes are given whether or not the crystal survives to each temperature, and leave out anharmonicity, thermal expansion and the spins' part.", "An instability between the calculated wavevectors could be missed, as could a weak one to a uniform strain.", "The Debye temperature is that of a Debye spectrum with the same mean frequency, and can lie far from the usual one, which rests on the sound waves.", "The dispersion's lines are in the reciprocal axes of the conventional cell, and run from Γ up to the wave that doubles the primitive cell. A point with * is interpolated, which is least sure for the lowest branches, and can make a real mode imaginary. At ζ = 0 the longitudinal modes have their shift for that direction. Only the lowest and the highest modes are listed, and … stands for the rest.", "Wavevectors q are in the reciprocal axes of the conventional cell.", "The remaining notes are on the crystal's structure and ground state.", "In our tests on five chlorides and bromides, the gap in r²SCAN with a U was up to 1.5 eV too narrow. We have tested no fluoride, whose gap may be several eV too narrow.", "r²SCAN+U can choose the wrong magnetic order, or give one to a crystal that really has none."], "caution": "The crystal's structure or ground state is in some doubt; see the notes after the results.", "structure": {"cell": {"a": 5.317, "b": 8.605, "c": 10.236, "beta": 93.13}, "sites": [["Li", "4e", 0.2085, 0.0793, 0.2525], ["Sr", "4e", 0.2514, 0.7, 0.501], ["Co", "4e", 0.2934, 0.0825, 0.7415], ["F", "4e", 0.0228, 0.0443, 0.863], ["F", "4e", 0.1127, 0.2334, 0.6364], ["F", "4e", 0.1376, 0.5833, 0.1529], ["F", "4e", 0.3842, 0.2439, 0.3476], ["F", "4e", 0.4081, 0.5965, 0.8547], ["F", "4e", 0.5137, 0.5358, 0.3646]], "relaxed_in": "r²SCAN+U (U = 2.3 eV on Co)", "starting_structure": "a measured one from the Crystallography Open Database"}, "values": {"has_imaginary_modes": false, "highest_frequency_cm-1": 603, "optical_frequencies_at_gamma_cm-1": [67, 73, 76, 79, 80, 85, 88, 88, 96, 102, 102, 102, 108, 110, 111, 112, 115, 115, 122, 123, 128, 130, 141, 143, 149, 153, 154, 159, 160, 161, 162, 165, 180, 182, 187, 193, 194, 197, 200, 200, 206, 206, 206, 216, 216, 231, 231, 236, 236, 236, 237, 238, 239, 251, 257, 257, 265, 271, 272, 273, 276, 287, 298, 301, 304, 314, 320, 327, 330, 334, 336, 344, 345, 353, 356, 357, 363, 365, 366, 373, 378, 391, 396, 397, 399, 442, 443, 444, 446, 464, 464, 464, 475, 480, 482, 490, 511, 511, 522, 540, 540, 542, 542, 566, 595], "highest_longitudinal_frequency_at_gamma_cm-1": 603, "frequencies_at_zone_boundary_cm-1": {"q = (0, 1/2, 0)": [41, 41, 58, 58, 74, 74, 83, 83, 87, 87, 94, 94, 99, 99, 101, 101, 105, 105, 116, 116, 117, 117, 124, 124, 134, 134, 142, 142, 153, 153, 160, 160, 162, 162, 171, 171, 186, 186, 188, 188, 202, 202, 209, 209, 211, 211, 213, 213, 230, 230, 232, 232, 245, 245, 250, 250, 260, 260, 261, 261, 269, 269, 282, 282, 292, 292, 300, 300, 316, 316, 324, 324, 341, 341, 343, 343, 356, 356, 362, 362, 369, 369, 374, 374, 397, 397, 402, 402, 443, 443, 453, 453, 462, 462, 479, 479, 488, 488, 510, 510, 528, 528, 541, 541, 554, 554, 583, 583], "q = (0, 0, 1/2)": [43, 43, 50, 50, 68, 68, 80, 80, 87, 87, 95, 95, 97, 97, 102, 102, 106, 106, 116, 116, 117, 117, 128, 128, 145, 145, 147, 147, 153, 153, 158, 158, 160, 160, 174, 174, 183, 183, 196, 196, 199, 199, 204, 204, 208, 208, 220, 220, 230, 230, 236, 236, 239, 239, 243, 243, 253, 253, 262, 262, 270, 270, 279, 279, 295, 295, 303, 303, 317, 317, 330, 330, 334, 334, 346, 346, 356, 356, 361, 361, 364, 364, 376, 376, 392, 392, 400, 400, 442, 442, 454, 454, 457, 457, 474, 474, 479, 479, 510, 510, 532, 532, 541, 541, 545, 545, 597, 597], "q = (0, 1/2, 1/2)": [47, 47, 61, 61, 64, 64, 73, 73, 86, 86, 96, 96, 96, 96, 104, 104, 114, 114, 115, 115, 124, 124, 127, 127, 136, 136, 139, 139, 153, 153, 157, 157, 161, 161, 168, 168, 184, 184, 192, 192, 205, 205, 208, 208, 210, 210, 210, 210, 231, 231, 231, 231, 247, 247, 249, 249, 256, 256, 261, 261, 270, 270, 276, 276, 294, 294, 298, 298, 317, 317, 325, 325, 342, 342, 343, 343, 358, 358, 361, 361, 371, 371, 372, 372, 398, 398, 399, 399, 444, 444, 446, 446, 476, 476, 477, 477, 491, 491, 503, 503, 534, 534, 539, 539, 554, 554, 577, 577], "q = (1/2, 1/2, 0)": [61, 61, 68, 68, 70, 70, 87, 87, 93, 93, 100, 100, 102, 102, 110, 110, 117, 117, 120, 120, 123, 123, 129, 129, 132, 132, 142, 142, 148, 148, 156, 156, 163, 163, 179, 179, 183, 183, 184, 184, 193, 193, 197, 197, 206, 206, 216, 216, 226, 226, 232, 232, 242, 242, 249, 249, 259, 259, 259, 259, 268, 268, 274, 274, 297, 297, 307, 307, 324, 324, 331, 331, 339, 339, 342, 342, 361, 361, 365, 365, 373, 373, 376, 376, 399, 399, 424, 424, 437, 437, 450, 450, 459, 459, 472, 472, 499, 499, 505, 505, 526, 526, 538, 538, 545, 545, 566, 566], "q = (1/2, 0, 1/2)": [64, 64, 69, 69, 82, 82, 88, 88, 92, 92, 102, 102, 104, 104, 107, 107, 111, 111, 117, 117, 120, 120, 125, 125, 133, 133, 143, 143, 146, 146, 157, 157, 163, 163, 169, 169, 181, 181, 190, 190, 196, 196, 203, 203, 205, 205, 212, 212, 230, 230, 232, 232, 242, 242, 245, 245, 252, 252, 258, 258, 276, 276, 281, 281, 296, 296, 304, 304, 322, 322, 330, 330, 342, 342, 344, 344, 351, 351, 364, 364, 379, 379, 388, 388, 397, 397, 418, 418, 440, 440, 444, 444, 467, 467, 469, 469, 498, 498, 510, 510, 523, 523, 540, 540, 544, 544, 564, 564], "q = (1/2, 1/2, 1/2)": [67, 67, 67, 67, 86, 86, 87, 87, 93, 93, 94, 94, 103, 103, 105, 105, 109, 109, 114, 114, 127, 127, 130, 130, 136, 136, 140, 140, 152, 152, 153, 153, 169, 169, 173, 173, 182, 182, 187, 187, 190, 190, 198, 198, 208, 208, 211, 211, 228, 228, 230, 230, 244, 244, 246, 246, 258, 258, 260, 260, 272, 272, 274, 274, 299, 299, 306, 306, 323, 323, 333, 333, 338, 338, 342, 342, 363, 363, 363, 363, 371, 371, 378, 378, 401, 401, 420, 420, 438, 438, 450, 450, 465, 465, 469, 469, 500, 500, 502, 502, 534, 534, 535, 535, 552, 552, 554, 554], "q = (1/2, 0, 0)": [68, 68, 69, 72, 79, 83, 88, 89, 90, 92, 97, 99, 100, 102, 104, 106, 108, 109, 115, 120, 122, 124, 124, 126, 136, 138, 142, 143, 144, 149, 150, 157, 158, 168, 170, 172, 181, 185, 188, 191, 197, 198, 199, 206, 206, 207, 210, 215, 228, 231, 231, 235, 239, 243, 245, 247, 247, 255, 257, 262, 275, 276, 278, 281, 294, 297, 299, 308, 317, 325, 329, 335, 337, 343, 343, 344, 350, 353, 361, 366, 374, 382, 384, 390, 403, 404, 404, 430, 433, 442, 444, 444, 458, 462, 470, 476, 498, 500, 502, 514, 524, 526, 534, 539, 541, 553, 564, 568]}, "dispersion_cm-1": {"(ζ, 0, 0)": {"ζ = 0": [0, 0, 0, 67, 73, 76, 79, 80, 85, 88, 90, 96, 102, 102, 102, 108, 110, "…", 540, 542, 553, 584, 595], "ζ = 1/4*": [41, 44, 68, 73, 73, 84, 84, 85, 88, 92, 96, 96, 98, 102, 104, "…", 540, 541, 555, 571, 578], "ζ = 1/2": [68, 68, 69, 72, 79, 83, 88, 89, 90, 92, 97, 99, 100, 102, 104, "…", 539, 541, 553, 564, 568]}, "(0, ζ, 0)": {"ζ = 0": [0, 0, 0, 67, 73, 76, 79, 80, 85, 88, 90, 96, 102, 102, 104, 108, 110, 112, "…", 542, 542, 566, 583, 595], "ζ = 1/4*": [22, 30, 45, 58, 76, 77, 77, 81, 85, 88, 92, 95, 99, 99, 102, "…", 542, 543, 567, 583, 588], "ζ = 1/2": [41, 41, 58, 58, 74, 74, 83, 83, 87, 87, 94, 94, 99, 99, 101, 101, 105, 105, 116, 116, 117, 117, 124, 124, 134, 134, 142, 142, 153, 153, "…", 510, 510, 528, 528, 541, 541, 554, 554, 583, 583]}, "(0, 0, ζ)": {"ζ = 0": [0, 0, 0, 67, 73, 76, 79, 80, 85, 88, 89, 96, 102, 102, 107, 108, 110, "…", 540, 542, 555, 594, 595], "ζ = 1/4*": [23, 26, 36, 60, 68, 76, 79, 83, 85, 89, 93, 96, 97, 100, 104, "…", 540, 542, 552, 595, 596], "ζ = 1/2": [43, 43, 50, 50, 68, 68, 80, 80, 87, 87, 95, 95, 97, 97, 102, 102, 106, 106, 116, 116, 117, 117, 128, 128, 145, 145, 147, 147, 153, 153, "…", 510, 510, 532, 532, 541, 541, 545, 545, 597, 597]}}, "density_of_states": {"bin_width_cm-1": 40, "percent_of_modes": [0, 5, 13, 11, 9, 10, 10, 5, 9, 7, 3, 6, 4, 6, 2, 0]}, "mean_frequency_cm-1": 268, "mean_frequency_by_element_cm-1": {"Li": 346, "Sr": 136, "Co": 281, "F": 276}, "debye_temperature_of_the_mean_frequency_K": 515, "widest_gap_cm-1": 0, "zero_point_energy_meV_per_atom": 49.9, "vibrational_free_energy_meV_per_atom": {"50 K": 50, "100 K": 47, "200 K": 35, "298 K": 13, "600 K": -92, "1000 K": -288}, "vibrational_entropy_J_per_K_mol_atoms": {"50 K": 2.0, "100 K": 6.9, "200 K": 16.9, "298 K": 24.8, "600 K": 40.8, "1000 K": 53.2}, "isochoric_heat_capacity_J_per_K_mol_atoms": {"50 K": 4.3, "100 K": 10.6, "200 K": 18.1, "298 K": 21.2, "600 K": 23.9, "1000 K": 24.5}, "isochoric_specific_heat_at_298_K_J_per_g_K": 0.714, "mean_on_site_force_constant_N_per_m": {"Li": 54, "Sr": 119, "Co": 374, "F": 108}, "rms_displacement_along_one_axis_at_298_K_Å": {"Li": 0.135, "Sr": 0.095, "Co": 0.09, "F": 0.125}, "rms_displacement_along_one_axis_at_0_K_Å": {"Li": 0.09, "Sr": 0.042, "Co": 0.041, "F": 0.067}, "rms_displacement_by_axis_at_298_K_Å": {"Li": {"a": 0.123, "b": 0.129, "c": 0.151}, "Sr": {"a": 0.095, "b": 0.099, "c": 0.091}, "Co": {"a": 0.085, "b": 0.091, "c": 0.094}, "F": {"a": 0.122, "b": 0.122, "c": 0.133}}}, "ground_state": {"method": "r²SCAN+U", "program": "dft", "energy_above_hull_meV_per_atom": 0, "magnetic_order": "antiferromagnetic", "kind_of_order_is_decided_in_this_method": false}, "notes_on_the_results": {"notes": ["The zone's boundary is listed only where a wave doubles the cell. The softest mode there has 48% of its kinetic energy on F, 28% on Sr and 22% on Co. F moves furthest.", "The spectrum has no gap wider than 6 cm⁻¹.", "The forces are those of its calculated antiferromagnetic order at 0 K.", "The remaining notes are on the crystal's structure and ground state.", "The magnetic order is undecided, since the lowest states are too close to rank with confidence."]}, "run_times": {"this_property": ["r²SCAN+U single point, 247 runs (spin-polarised): from 42 s (72 atoms, 16 k-points) to 5.9 min (144 atoms, 8 k-points) on 16 vCPUs, summing to 13 h.", "PBEsol+U single point, 3 runs (72 atoms, spin-polarised): from 26 s (12 k-points) to 36 s (48 k-points) on 16 vCPUs, summing to 92 s.", "PBEsol+U search for the lowest filling of the orbitals (72 atoms, 4 k-points, spin-polarised, light settings): 6.7 min on 16 vCPUs (Intel Xeon).", "PBEsol+U relaxation (72 atoms, 12 k-points, spin-polarised, 6 steps): 80 s on 16 vCPUs (Intel Xeon).", "PBEsol+U single point with band energies, 2 runs (72 atoms, 48 k-points, spin-polarised): 2.1 min (bands at 27 k-points) and 3.2 min (bands at 57 k-points) on 16 vCPUs (Intel Xeon).", "PBEsol+U DFPT permittivity and Born charges with their ground state (72 atoms, 16 k-points, 16-point k-mesh for the field's response in a reduced basis, spin-polarised): 35 min on 32 vCPUs (Intel Xeon).", "phonopy, phonon spectrum and thermal properties from given force constants (36 atoms): 13 s on 4 vCPUs (AMD EPYC).", "phonopy, phonon density of states from given force constants (36 atoms): 6 s on 4 vCPUs (AMD EPYC).", "phonopy, phonon dispersion from given force constants (36 atoms): 3 s on 4 vCPUs (AMD EPYC).", "Together these used 231 vCPU-hours."]}}